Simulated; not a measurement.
{"film": "amorphous InGaZnO₄", "defect": "one added H", "method": "Plane-wave PAW DFT in VASP 6.6.1, with the potentials In_d, Ga_d_GW, Zn, O and H, at 450 eV, in a periodic amorphous cell of about 72 metal atoms, made self-consistent at the one k-point (¼, ¼, ¼). Each run begins with a rough one in PBEsol, which in a charged cell gives a BRMIX warning, as it starts from neutral atoms. Every run is a single point at a structure that r²SCAN relaxed in our DFT code, in a cell that a learned potential had quenched. A defect's structure is a minimum from a search about one site. It needn't be the lowest there, nor its charge the stable one. The cell has one defect for about 100 O, and a uniform background cancels any charge. Its O are matched to the perfect film's by the least movement, which also names any vacant site, and a distance from the defect is from the nearest of that site and its H. r²SCAN and LAK are meta-GGAs, and HSE06 is a screened hybrid. A shift is a core electron's binding energy, as XPS sees it, less its element's mean in the perfect cell. An initial-state shift has no hole, and is that of the depth of r²SCAN's 1s level, for the metals too. A shift with the hole comes from the cost in total energy of taking an electron from one atom's O 1s, In 3d, Ga 2p or Zn 2p shell and out of the cell, while the valence electrons relax, without spin, and the atoms and the other core electrons are held. That cost less the 1s level's depth is set against its mean over eight O, or two atoms of that metal, drawn at random from the perfect cell, and the difference is added to the initial-state shift. A defect's cell is aligned with the perfect one on the levels of the half of the atoms that lie furthest from the defect. The atoms described are any hydroxyl's O, the nearest metal to any H on metal and, where electrons are trapped, the nearby metal or pair of metals whose spheres gain most s electrons in r²SCAN. Beside an H, those must also match the metals that hold the electrons in our DFT code. If that leaves no O or no metal, the most changed one is added, which is that within 4 Å whose 1s level the defect moves most, up or down. In, Ga and Zn count as bonded to O within 2.65, 2.35 and 2.5 Å, and to H within 2.45, 2.2 and 2.25, and H to O within 1.3.", "film's_making": "The film is modelled by 8 cubic, periodic and stoichiometric cells of 168 atoms, with no surface and no hydrogen of their own. A learned potential cooled each from a melt, at 10 K/ps from 1,900 to 700 K, at no pressure. r²SCAN relaxed the cells to zero pressure, though a cube keeps a shear stress of about 1 GPa, and aged them: it put a vacancy (neutral, and +2) or a proton at each O, or a hydride beside each metal atom, relaxed, undid that and relaxed again, and kept any form that was over 0.04 eV lower with no O–O or metal–metal bond. A wider search can still find lower ones. A sputtered or ALD film isn't made so, and its structure may differ.", "known_errors": "An initial-state shift can have the wrong sign beside a defect: in our first 450 or so defects, r²SCAN's hole added 0.4 to 1.0 eV at a hydroxyl, and took 0.3 to 1.0 eV from a metal with trapped electrons, 0.2 ± 0.1 from a hydride's metal and 0.1 ± 0.2 from an O beside a vacancy. Beside a charged defect that was alone, with no free carriers, the shifts would be roughly 0.2 eV higher for each positive charge and lower for each negative one, which can be 100% of them, and that isn't added. The few drawn atoms leave the zero of the shifts with a hole unsure by about 0.04 eV, or 8% of a shift of 0.5 eV. In five defects' cells, a cutoff of 600 eV or four k-points moved r²SCAN's shifts by at most 0.01 eV, or 2% of their mean size. Between gases, such shifts were within about 5% of those of PySCF with all electrons, though each metal had only two or three gases. No larger cell was tried, and no second code has repeated a film.", "lab_check": "Against hydroxyls' measured O 1s shifts in eight crystalline hydroxides and oxyhydroxides, r²SCAN's were 14% (0.16 eV) off on average, mostly too small, which passes our bar of 25%. LAK's and HSE06's were 12% off. In amorphous InGaZnO₄, ZnGa₂O₄ and ZnAl₂O₄, seven separations of O 1s from a metal's line, less the same in that metal's own oxide, were 92% (0.23 eV) off in r²SCAN, which misses that bar, though the sources themselves scatter by 0.1 to 0.3 eV. The shifts of metal–metal bonds in GaSe and InSe had the right sign and were 33% too small, but are too few for a test. No shift at a vacancy or a hydride was checked.", "series": "XPS shifts: added H atoms in amorphous InGaZnO₄", "cell": {"name": "cell 2, site 136", "atoms_with_no_defect": "In24 Ga24 Zn24 O96", "side_Å": 12.93, "film's_density_g/cm³": 5.84}, "charge": "−1", "hydrogen_is": "a hydroxyl", "atoms_within_4_Å_of_the_defect_or_described_below,_by_their_numbers_in_this_cell,_xyz_in_Å": "H 168: 0.00 0.00 0.00; O 84: 0.75 0.63 0.18; O 136: -0.98 -1.27 -0.47; Zn 52: 2.02 0.49 -1.27; Ga 35: 1.04 0.74 2.10; Ga 32: -0.42 -1.55 -2.21; O 123: -0.56 1.78 2.11; Zn 71: -0.22 -2.80 0.55; Zn 51: -2.78 -0.77 0.25; O 121: 1.17 -0.67 -2.75; Ga 40: -0.59 2.97 0.72; O 95: 2.23 -0.77 2.13; O 86: -0.53 3.23 -1.17; O 114: -2.86 -0.42 2.11; Ga 44: 3.06 -1.73 0.82; O 72: 3.38 -0.96 -0.86; O 153: 1.79 -3.13 0.62; Zn 65: -1.64 0.53 3.25; O 92: -0.36 -2.77 2.45; O 160: 1.90 2.01 -2.51; O 156: 0.31 0.04 3.79; O 113: 0.47 -3.18 -2.23; Zn 59: 1.05 -1.79 3.35; In 14: 4.56 1.09 -0.34; Zn 62: 2.79 3.00 0.66", "about_this_form": ["A wider search in r²SCAN has since found a lower form at this site and charge.", "In r²SCAN this form's highest filled level lies over the conduction edge or within 0.3 eV of it, so in a larger cell the band may take its electrons.", "Its H is bonded as at charge +1, and metals nearby trap the two further electrons. Except in Ga-rich films with no In, such forms nearly always lie over their site's form at +1 in HSE06, even with the Fermi level at the conduction edge."], "atoms": [{"line": "O 1s of atom 84", "is": "a hydroxyl's O", "neighbours_(and_how_many_O_each_metal_has)": "Zn at 1.94 Å (4 O), Ga at 1.94 Å (5 O); H at 0.994 Å", "from_the_defect_Å": 0.99, "in_the_perfect_film": "Zn at 1.89 Å (4 O), Zn at 1.94 Å (4 O), Ga at 2.01 Å (5 O), In at 2.34 Å (6 O)", "moved_from_there_Å": 1.91, "initial-state_shift_in_r²SCAN_eV": 0.31, "of_which_the_change_from_the_perfect_film_eV": 0.09, "shift_with_the_hole_eV": {"r²SCAN": 1.04, "LAK": 1.13, "HSE06": 1.0}}, {"line": "In 3d of atom 14", "is": "a metal with a share of the trapped electrons", "neighbours": "O at 2.09, 2.19, 2.24, 2.42 and 2.45 Å; nearest metal Zn at 2.76 Å", "from_the_defect_Å": 4.7, "in_the_perfect_film": "O at 2.07, 2.13, 2.23, 2.24, 2.24 and 2.34 Å; nearest metal Zn at 2.87 Å", "moved_from_there_Å": 0.38, "s_electrons_gained_in_r²SCAN": 0.12, "initial-state_shift_in_r²SCAN_eV": -0.15, "of_which_the_change_from_the_perfect_film_eV": -0.18, "shift_with_the_hole_eV": {"r²SCAN": -0.75, "LAK": -0.79, "HSE06": -0.87}}, {"line": "Zn 2p of atom 62", "is": "a metal with a share of the trapped electrons", "neighbours": "O at 1.96, 1.98 and 2.18 Å; nearest metal In at 2.78 Å", "from_the_defect_Å": 4.15, "in_the_perfect_film": "O at 1.87, 1.93, 1.94 and 2.19 Å; nearest metal Ga at 2.87 Å", "moved_from_there_Å": 0.25, "s_electrons_gained_in_r²SCAN": 0.05, "initial-state_shift_in_r²SCAN_eV": 0.49, "of_which_the_change_from_the_perfect_film_eV": 0.23, "shift_with_the_hole_eV": {"r²SCAN": -0.45, "LAK": -0.53, "HSE06": -0.54}}], "other_atoms_within_4_Å": {"columns": "the atom (and its neighbours), its distance from the defect in Å, its initial-state shift in r²SCAN, and the change in that from the perfect film, in eV", "rows": ["O 136 (GaZn2) 1.67 0.37 0.42", "Zn 52 (4 O) 2.44 0.31 -0.13", "Ga 35 (5 O) 2.46 -0.05 -0.16", "Ga 32 (4 O) 2.73 0.15 0.30", "O 123 (Ga2Zn) 2.82 -0.56 -0.65", "Zn 71 (4 O) 2.86 0.29 0.19", "Zn 51 (4 O) 2.90 -0.01 0.10", "O 121 (InGaZn2, was InGaZn) 3.06 0.49 0.22", "Ga 40 (4 O) 3.11 -0.09 -0.02", "O 95 (Ga2Zn) 3.17 -0.17 -0.21", "O 86 (InGa2) 3.48 -0.10 -0.20", "O 114 (GaZn2) 3.58 -0.45 -0.07", "Ga 44 (4 O) 3.61 -0.11 -0.06", "O 72 (In2GaZn) 3.62 0.32 -0.12", "O 153 (Ga2Zn) 3.66 0.27 0.01", "Zn 65 (5 O, was 4 O) 3.68 -0.19 -0.39", "O 92 (GaZn2) 3.72 -0.11 0.07", "O 160 (InGaZn, was InGa2Zn) 3.74 0.10 -0.09", "O 156 (InGaZn2) 3.80 -0.06 0.03", "O 113 (Ga2Zn) 3.92 0.15 -0.22", "Zn 59 (4 O) 3.94 -0.48 0.04"]}, "initial-state_shifts_in_r²SCAN_of_the_cell's_95_O_other_than_a_hydroxyl's": {"mean_change_from_the_perfect_film_of_the_12_within_4_Å_eV": -0.07, "greatest_eV": {"here": 0.66, "at_the_same_sites_in_the_perfect_film": 0.64}, "number_over_+0.8_eV": {"here": 0, "at_the_same_sites_in_the_perfect_film": 0}}, "rough_addition_to_the_shifts_beside_the_defect_if_it_were_alone,_with_no_background_or_free_carriers,_as_a_point_charge_in_the_film's_calculated_static_permittivity_eV": -0.2, "mean_seconds_for_one_hole_on_16_vCPUs,_with_the_last_two_starting_from_r²SCAN's_orbitals": {"the start in PBEsol": 192, "r²SCAN": 376, "LAK": 409, "HSE06": 2483}, "run_times": ["r²SCAN ground state, with core levels and field gradients, in VASP, 2 runs (168 to 169 atoms): 535 to 1,333 s each on 16 vCPUs (AMD EPYC).", "single points with a core hole in r²SCAN, then LAK, then HSE06, in VASP, 3 runs (169 atoms): 3,130 to 3,660 s each on 16 vCPUs (AMD EPYC, Intel Xeon).", "LAK ground state, with core levels and field gradients, in VASP (169 atoms): 929 s on 16 vCPUs (AMD EPYC).", "HSE06 ground state, with core levels and field gradients, in VASP (169 atoms): 3,914 s on 16 vCPUs (AMD EPYC)."]}